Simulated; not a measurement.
{"film": "amorphous In–Ga–Zn oxide (In:Ga:Zn = 5:1:3)", "defect": "an oxygen vacancy", "method": "Plane-wave PAW DFT in VASP 6.6.1, with the potentials In_d, Ga_d_GW, Zn, O and H, at 450 eV, in a periodic amorphous cell of about 72 metal atoms, made self-consistent at the one k-point (¼, ¼, ¼). Each run begins with a rough one in PBEsol, which in a charged cell gives a BRMIX warning, as it starts from neutral atoms. Every run is a single point at a structure that r²SCAN relaxed in our DFT code, in a cell that a learned potential had quenched. A defect's structure is a minimum from a search about one site. It needn't be the lowest there, nor its charge the stable one. The cell has one defect for about 100 O, and a uniform background cancels any charge. Its O are matched to the perfect film's by the least movement, which also names any vacant site, and a distance from the defect is from the nearest of that site and its H. r²SCAN and LAK are meta-GGAs, and HSE06 is a screened hybrid. A quadrupole coupling, as NMR sees it, is C_Q = eQV_zz/h, where V_zz is the largest principal value in size of the electric field gradient at the nucleus, with the atoms at rest and no spin. η is that tensor's asymmetry, from 0 to 1, and near 1 the sign of C_Q means little. Q is 2.85783 for ²H, −25.58 for ¹⁷O, 772 for ¹¹⁵In, 107 for ⁷¹Ga and 122 for ⁶⁷Zn, in mb (Pyykkö, Mol. Phys. 116, 1328, 2018), the last good to 8%. The cores are frozen, so their polarisation is left out. The atoms described are any H, any hydroxyl's O, the nearest metal to any H on metal and, where electrons are trapped, the nearby metal or pair of metals whose spheres gain most s electrons in r²SCAN. Beside an H, those must also match the metals that hold the electrons in our DFT code. If that leaves no O or no metal, the most changed one is added, which is that within 4 Å whose 1s level the defect moves most, up or down. In, Ga and Zn count as bonded to O within 2.65, 2.35 and 2.5 Å, and to H within 2.45, 2.2 and 2.25, and H to O within 1.3.", "film's_making": "The film is modelled by 6 cubic, periodic and stoichiometric cells of 168 atoms, with no surface and no hydrogen of their own. A learned potential cooled each from a melt, at 10 K/ps from 1,900 to 700 K, at no pressure. 2 more of this film's cells were dropped for beginning to crystallise. r²SCAN relaxed the cells to zero pressure, though a cube keeps a shear stress of about 1 GPa, and aged them: it put a vacancy (neutral, and +2) or a proton at each O, or a hydride beside each metal atom, relaxed, undid that and relaxed again, and kept any form that was over 0.04 eV lower with no O–O or metal–metal bond. A wider search can still find lower ones. A sputtered or ALD film isn't made so, and its structure may differ.", "known_errors": "Against PySCF's r²SCAN with all electrons in 11 small molecules, the gradients at In, Ga and Zn were on average 10 to 12% too small with the usual potentials, and 2 to 4% with semicore ones, which free the next s and p shells. With either they were about 4% too small at O, and 3% too large at H. In four cells of amorphous InGaZnO₄, semicore potentials raised In's by 10%, Ga's by 9% and Zn's by 4%. No value here is corrected for that. In five defects' cells with the usual potentials, a cutoff of 600 eV or four k-points moved an element's in r²SCAN by under 1% on average. No larger cell was tried, and no second code has repeated a film.", "lab_check": "Against seven measured couplings of Zn, Ga and O in crystalline oxides and hydroxides, r²SCAN's median miss was 20%, which misses our bar of 15%, LAK's 20% and HSE06's 18%. r²SCAN's were 20 to 26% too small at three Ga, 43% at the one Zn, and up to 17% too large at three O. With semicore potentials, which we tried afterwards, its median miss was 18%. We found none at In or H, or in a film.", "series": "Quadrupole couplings: oxygen vacancies in amorphous In–Ga–Zn oxide (In:Ga:Zn = 5:1:3)", "cell": {"name": "cell 3, site 105", "atoms_with_no_defect": "In40 Ga8 Zn24 O96", "side_Å": 12.96, "film's_density_g/cm³": 6.31}, "charge": "+2", "metals_about_the_vacant_site_in_the_perfect_film": "GaZn2", "atoms_within_4_Å_of_the_defect_or_described_below,_by_their_numbers_in_this_cell,_xyz_in_Å": "the vacant site: 0.00 0.00 0.00; Zn 54: -2.01 -1.27 -0.09; O 146: 1.78 0.35 1.74; Ga 41: 0.45 1.66 1.88; Zn 66: 0.76 1.12 -2.29; O 151: 1.46 -2.00 -1.11; O 125: -2.53 0.13 -1.28; O 161: -1.17 2.46 1.09; O 74: -0.49 2.48 -1.55; Zn 50: -2.17 1.97 -0.60; O 103: -0.74 0.67 3.05; O 79: 0.01 -0.19 -3.31; O 115: -1.46 -2.83 -0.93; O 87: 2.17 2.06 -1.58; Zn 49: -1.66 -1.00 2.80; O 134: -0.71 -2.68 2.05; Zn 70: 3.03 -1.64 -0.13; In 9: 0.32 -3.45 -0.13; O 129: 1.57 2.98 0.85; O 148: -3.06 -1.42 1.48; In 23: 3.27 1.62 0.89; O 109: 3.77 0.15 -0.42; Ga 40: 1.17 3.53 -0.98; In 19: 1.54 -1.75 -3.22", "about_this_form": ["The film doesn't go back once this defect is undone, so its changes include a lasting rearrangement."], "nuclei": [{"nucleus": "¹⁷O of atom 103", "is": "the most changed O within 4 Å", "neighbours_(and_how_many_O_each_metal_has)": "Zn at 1.92 Å (4 O), Ga at 1.94 Å (5 O), In at 2.19 Å (5 O), In at 2.35 Å (6 O)", "from_the_defect_Å": 3.21, "in_the_perfect_film": "Ga at 1.90 Å (5 O), Zn at 2.00 Å (4 O), In at 2.22 Å (5 O), In at 2.30 Å (5 O)", "moved_from_there_Å": 0.14, "in_the_perfect_film_in_r²SCAN": {"C_Q_MHz": 2.07, "η": 0.79}, "C_Q_MHz": {"r²SCAN": -1.98, "LAK": -1.86, "HSE06": -2.0}, "η": {"r²SCAN": 0.26, "LAK": 0.23, "HSE06": 0.29}}, {"nucleus": "⁶⁷Zn of atom 66", "is": "the most changed metal within 4 Å", "neighbours": "O at 1.82, 1.84 and 1.99 Å; nearest metal Ga at 2.78 Å", "from_the_defect_Å": 2.66, "in_the_perfect_film": "O at 1.92, 1.95, 1.99 and 2.00 Å; nearest metal Ga at 2.82 Å", "moved_from_there_Å": 0.74, "in_the_perfect_film_in_r²SCAN": {"C_Q_MHz": 16.2, "η": 0.65}, "C_Q_MHz": {"r²SCAN": 49.3, "LAK": 49.9, "HSE06": 50.7}, "η": {"r²SCAN": 0.82, "LAK": 0.79, "HSE06": 0.88}}], "other_atoms_within_4_Å": {"columns": "the atom (and its neighbours), its distance from the defect in Å, C_Q in MHz in the perfect film in r²SCAN, the same here in r²SCAN, LAK and HSE06, and η here in r²SCAN", "rows": ["Zn 54 (3 O, was 4 O) 2.38 12.3 56.9 57.6 57.1 0.16", "O 146 (In2Ga, was In2GaZn) 2.51 -2.43 4.45 -4.20 4.65 0.98", "Ga 41 (5 O) 2.55 -14.3 11.5 11.6 12.0 0.58", "O 151 (In2Zn, was In2Zn2) 2.71 -2.79 4.86 4.43 5.12 0.87", "O 125 (In2Zn2) 2.84 -1.63 -1.59 -1.55 -1.64 0.64", "O 161 (In2GaZn) 2.94 1.69 -2.53 -2.47 -2.58 0.92", "O 74 (InGaZn2) 2.97 2.19 -1.93 -1.89 -1.94 0.53", "Zn 50 (4 O) 2.99 24.7 23.6 24.1 24.0 0.60", "O 79 (In2Zn2) 3.32 -3.01 -2.43 -2.27 -2.55 0.73", "O 115 (In2Zn) 3.32 5.34 5.53 5.16 5.76 0.51", "O 87 (InGaZn, was In2GaZn) 3.39 3.12 4.53 4.24 4.67 0.07", "Zn 49 (4 O) 3.40 11.2 -16.5 -16.7 -17.1 0.88", "O 134 (In2Zn2, was InZn2) 3.45 -2.12 -2.50 -2.37 -2.70 0.36", "Zn 70 (4 O) 3.45 23.2 25.3 25.8 25.8 0.53", "In 9 (5 O, was 4 O) 3.47 -285 -256 -254 -271 0.94", "O 129 (In2Ga2, was In2Ga) 3.47 -3.90 1.61 1.58 1.60 0.55", "O 148 (InZn3) 3.68 -4.23 4.08 3.83 4.21 0.85", "In 23 (5 O, was 6 O) 3.76 269 317 312 332 0.38", "O 109 (In2Zn2) 3.79 0.64 -1.04 -0.94 -1.14 0.94", "Ga 40 (5 O) 3.85 -24.8 -28.4 -28.8 -29.4 0.32", "In 19 (5 O) 3.97 -198 162 159 175 0.31"]}, "run_times": ["r²SCAN ground state, with core levels and field gradients, in VASP, 2 runs (167 to 168 atoms): 543 to 599 s each on 16 vCPUs (AMD EPYC, Intel Xeon).", "LAK ground state, with core levels and field gradients, in VASP (167 atoms): 984 s on 16 vCPUs (AMD EPYC).", "HSE06 ground state, with core levels and field gradients, in VASP (167 atoms): 3,011 s on 16 vCPUs (Intel Xeon)."]}